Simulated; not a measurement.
{"formula": "Ti2ReB2", "space_group": "P4/mbm", "property": "Seebeck coefficient against doping and temperature", "of": {"carriers": "electrons"}, "method": {"name": "Boltzmann equation at a constant relaxation time, on HSE06's bands with spin–orbit coupling, as our own script fitted them to its levels and r²SCAN's", "program": "The DFT code and BoltzTraP2 26.3.1", "known_error": "In our tests on five undoped semimetals at 300 K, it had the wrong sign in two, and missed the measured coefficients by 8 to 79 μV/K, while it gave another, Fe₂VAl, a false gap of about 1 eV. In later tests with the DFT code on ScAs and WSi₂, whose bands overlap by over 1 eV, it had the right signs, and missed their small coefficients by up to 7 μV/K. Our only test on a doped crystal whose bands overlap by over 0.1 eV in r²SCAN was Cu₃SbSe₄, which is really a semiconductor, and there it missed measured coefficients by up to 370 μV/K."}, "notes": ["Each mass is that of one parabolic band with as many electrons and the same conductivity or Seebeck coefficient. Those are of the electrons alone, and count the undoped crystal's own among them. The Seebeck mass is null where no such band was found.", "The values without an axis are for grains of all orientations side by side.", "While one sign of carrier conducts, the coefficient depends on how the relaxation time changes with energy, and not on its length. The second set of values has scattering in proportion to the density of states, which in doped crystals missed measurements by more, nearly always falling short, and sometimes had the wrong sign. Among undoped semimetals it had the measured sign in CoSi, NbP, NbAs, TaAs and ScAs, but on r²SCAN's bands not in Fe₂VAl.", "Doping only moves the Fermi level in the static crystal's bands, which is crude at 10²¹ per cm³. Phonon drag and polarons are left out, and whether the crystal can be so doped or so heated isn't calculated."], "caution": "Some of these results are doubtful; see the notes after them.", "values": {"net_doping_per_cm3": [1e+18, 1e+19, 1e+20, 1e+21], "seebeck_coefficient_microvolt_per_K": {"300 K": [7, 7, 7, 6], "600 K": [12, 12, 12, 10], "900 K": [16, 16, 16, 14]}, "seebeck_coefficient_with_scattering_by_density_of_states_microvolt_per_K": {"300 K": [2, 2, 3, 10], "600 K": [7, 7, 8, 17], "900 K": [10, 10, 11, 20]}, "seebeck_coefficient_by_axis_microvolt_per_K": {"a": {"300 K": [10, 10, 10, 8], "600 K": [16, 16, 16, 14], "900 K": [20, 20, 20, 19]}, "c": {"300 K": [5, 5, 5, 5], "600 K": [9, 9, 9, 8], "900 K": [12, 12, 12, 11]}}, "conductivity_over_relaxation_time_1e18_per_ohm_m_s": {"300 K": [350, 350, 350, 330], "600 K": [350, 350, 350, 330], "900 K": [360, 360, 350, 340]}, "conductivity_over_relaxation_time_by_axis_1e18_per_ohm_m_s": {"a": {"300 K": [220, 220, 220, 200], "600 K": [220, 220, 220, 200], "900 K": [220, 220, 220, 210]}, "c": {"300 K": [620, 620, 620, 590], "600 K": [620, 620, 620, 590], "900 K": [620, 620, 620, 600]}}, "undoped_seebeck_coefficient_microvolt_per_K": {"300 K": 7, "600 K": 12, "900 K": 16}, "undoped_seebeck_coefficient_with_scattering_by_density_of_states_microvolt_per_K": {"300 K": 2, "600 K": 7, "900 K": 10}, "undoped_seebeck_coefficient_by_axis_microvolt_per_K": {"a": {"300 K": 10, "600 K": 16, "900 K": 20}, "c": {"300 K": 5, "600 K": 9, "900 K": 12}}, "undoped_conductivity_over_relaxation_time_1e18_per_ohm_m_s": {"300 K": 350, "600 K": 350, "900 K": 360}, "undoped_conductivity_over_relaxation_time_by_axis_1e18_per_ohm_m_s": {"a": {"300 K": 220, "600 K": 220, "900 K": 220}, "c": {"300 K": 620, "600 K": 620, "900 K": 620}}, "undoped_carriers_of_each_sign_per_cm3": {"300 K": 8.4e+21, "600 K": 8.4e+21, "900 K": 8.4e+21}, "fermi_level_above_the_conduction_band_bottom_eV": {"300 K": [1.45, 1.45, 1.46, 1.53], "600 K": [1.46, 1.46, 1.46, 1.52], "900 K": [1.46, 1.46, 1.46, 1.52]}, "conductivity_mass_in_electron_masses": {"300 K": [1.3, 1.3, 1.3, 1.4], "600 K": [1.3, 1.3, 1.3, 1.4], "900 K": [1.3, 1.3, 1.4, 1.4]}, "seebeck_mass_in_electron_masses": {"300 K": [null, null, null, null], "600 K": [null, null, null, null], "900 K": [null, null, null, null]}, "overlap_of_these_bands_eV": 2.38}, "structure": {"cell": {"a": 5.927, "c": 3.166}, "sites": [["Ti", "4g", 0.1804, 0.6804, 0], ["Re", "2b", 0, 0, 0.5], ["B", "4h", 0.3916, 0.8916, 0.5]], "relaxed_in": "r²SCAN", "starting_structure": "a measured one from the Crystallography Open Database"}, "ground_state": {"method": "r²SCAN", "program": "dft", "energy_above_hull_meV_per_atom": 0, "magnetic_order": "none"}, "notes_on_the_results": {"notes": ["The bands are r²SCAN's, corrected by a fit to HSE06's own levels at 78 k-points. Near the edges the fit misses a point that is left out of it by about 7 meV, on average.", "The bands have an overlap of 2.38 eV, against an overlap of 1.89 eV in r²SCAN with spin–orbit coupling. A narrow gap or an overlap can change much with the method, and these results with it. HSE06 was made self-consistent on a thin k-mesh, which can widen a narrow gap by about 0.05 eV.", "Within 0.3 eV of their bottom, the conduction bands have minima at a point near k = (0.5, 0.5, 0.39) (2 valleys). Here k is in the reciprocal axes of the conventional cell. Valleys with a barrier of under 15 meV between them count as one.", "BoltzTraP2 interpolated the bands from 784 k-points that symmetry leaves distinct, and misses further points in and around the overlap by about 10 meV.", "If the real crystal has a gap, even HSE06 may leave it too narrow or closed, since the structure was relaxed without one, which can move the bonds that set it.", "The undoped crystal's own electrons and holes change the coefficient by 10 μV/K or more up to 10²¹ per cm³ at 300 K, up to 10²¹ at 600 K and up to 10²¹ at 900 K, and the second set's often at heavier doping and lower temperature too. Those values, of which some even have their sign reversed, hang on the overlap, and on giving electrons and holes the same relaxation time.", "The undoped values hang on the overlap, and the coefficient above all on the assumption that electrons and holes have the same relaxation time.", "No doping that was calculated gives the coefficient the carriers' own sign, so they have no power factor."]}, "run_times": {"this_property": ["r²SCAN+SOC single point with band energies, 10 runs (10 atoms, 448 k-points): from 8 s (bands at 11 k-points) to 21 s (bands at 131 k-points) on 16 vCPUs (AMD EPYC), summing to 2.9 min.", "Gaussian-process model of a hybrid's correction to the bands, 4 runs: 2 s each on 4 vCPUs (Intel Xeon), summing to 8 s.", "HSE06+SOC single point with band energies, 3 runs (10 atoms, 32 k-points, light settings): from 41 s to 61 s (both of those: bands at 20 k-points) on 16 vCPUs (AMD EPYC), summing to 2.5 min.", "BoltzTraP2, band interpolation and Boltzmann transport (10 atoms, 18 bands, 784 irreducible k-points): 32 s on 4 vCPUs (AMD EPYC).", "BoltzTraP2, band interpolation and search for valleys (10 atoms, 18 bands, 784 irreducible k-points): 23 s on 4 vCPUs (AMD EPYC).", "Together these used 90 vCPU-minutes."]}}